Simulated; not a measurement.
{"formula": "La2RhPdAu", "space_group": "P2_1/m", "property": "Bader charges", "method": {"name": "r²SCAN, with Bader's analysis of the density", "program": "our DFT code", "known_error": "In our tests on over 100 crystals, our DFT code's and VASP's mean charges of an element differed by 0.01 e in the median, and by about 0.3 e at most, in perchlorates, where our DFT code's match a calculation with all the electrons."}, "notes": ["Sites are numbered by element in the order of the structure's list, and are given only where an element's atoms differ by 0.05 e or more.", "A Bader charge is not an oxidation state: in a salt it's usually smaller, and in an alloy it also counts how the atoms share the space.", "Our own script averages the atoms' charges, and gives any maximum of the density on a bond between two like atoms of a non-metal or metalloid to those atoms.", "Electrons between the atoms, as in an electride, count as an atom's unless the density has a maximum there.", "The values leave out spin–orbit coupling."], "caution": "The crystal's structure or ground state is in some doubt; see the notes after the results.", "values": {"mean_charges_e": {"La": 1.48, "Rh": -1.09, "Pd": -0.78, "Au": -1.08}, "charges_of_unlike_sites_e": {"La1": 1.54, "La2": 1.41}, "mean_basin_volumes_Å3": {"La": 22.4, "Rh": 23.0, "Pd": 24.3, "Au": 30.6}}, "structure": {"cell": {"a": 7.502, "b": 4.363, "c": 8.113, "beta": 112.42}, "sites": [["La", "2e", 0.1791, 0.25, 0.3676], ["La", "2e", 0.2692, 0.25, 0.9536], ["Rh", "2e", 0.8814, 0.25, 0.8978], ["Pd", "2e", 0.5097, 0.25, 0.7238], ["Au", "2e", 0.7295, 0.25, 0.3275]], "relaxed_in": "r²SCAN", "starting_structure": "a calculated one from the Alexandria database"}, "ground_state": {"method": "r²SCAN", "program": "our DFT code", "energy_above_hull_meV_per_atom": 103, "magnetic_order": "none"}, "notes_on_the_results": {"notes": ["The remaining notes are on the crystal's structure and ground state.", "Started from a learned potential's guess instead, DFT relaxes the crystal into another form, with space group P2_1/m and 23.64 Å³ per atom, which is 9 meV per atom lower, and which the energy above the hull doesn't count."]}, "run_times": {"this_property": ["Our DFT code, r²SCAN single point with Bader charges (10 atoms, 360 k-points): 14 s on 16 vCPUs (AMD EPYC)."]}}